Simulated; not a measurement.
{"material": "Cmcm Fe₃Al₂Si₄(010) on Fm-3m Pd(111)", "family": "joints between two conductors", "design": {"substrate": "Pd", "film": "Fe3Al2Si4", "fit": 1}, "method": "One abrupt interface between two stoichiometric slabs in vacuum, at 0 K, with the film strained to the substrate. Indices are on the axes of each space group's standard setting. Each crystal was relaxed beforehand in r²SCAN+rVV10 in VASP. The learned potential PET-MAD ranked its faces and endings, and with D3 chose the arrangement, and but for magnetic metals and some other magnets set the film's thinning and inner displacements and each slab's far face, which DFT holds as they are. r²SCAN+rVV10 in our DFT code (PAW, 480 eV, dipole correction) relaxed up to 6 Å on each side of the interface, and the same atoms of each slab alone, for up to three pairs of endings. The values are those of the pair with the highest work of separation less the cost of its two cuts, which is the potential's less what the bare slabs gain in DFT.", "check_against_measurements": {"summary": "The works were compared with published values for 30 pairs. The 6 pairs of solid elements, whose values rest on estimated surface energies, were 0.27 J/m² off (root mean square), but the 24 of a metal on a carbide, nitride or boride, mostly measured as liquid drops and then raised by 28% (the median by which the solid metals' calculated surface energies exceed their liquids' measured surface tensions), were 1.3 J/m² too high on average, and their differences hardly beat predicting none (1.15 against 1.26 J/m²). The work functions of 41 faces, nearly all of elements, were 0.31 eV off, and 0.11 eV too low on average. Works between other compounds, and the distance, are unchecked. About a fifth of the library was added after this comparison: most of its magnets, ordered alloys and semimetals, every crystal of over 24 atoms, and those with Pr, Nd or a noble gas.", "properties": {"work of separation": {"bar": "missed, with an error in a change of 1.18 J/m², against a bar of 0.45 and 1.44 for predicting no change", "least_change_taken_as_resolved": "1.45 J/m²"}, "contact potential": {"bar": "missed, with an error in a change of 0.41 eV, against a bar of 0.30 and 0.82 for predicting no change", "least_change_taken_as_resolved": "0.45 eV"}}}, "warnings": ["Nothing tests how far the two crystals would react in time, or whether this interface could be grown. Other faces, endings or oxygen contents can give very different values."], "caution": "Some of these results are doubtful; see the notes after them.", "substrate": {"formula": "Pd", "space_group": "Fm-3m", "lattice_lengths_A": [3.897, 3.897, 3.897], "face": "(111)", "cells_in_the_ending": 1, "outer_planes_before_relaxing": "Pd, Pd at 2.3 Å", "bare_work_function_eV": 5.33}, "film": {"formula": "Fe3Al2Si4", "space_group": "Cmcm", "lattice_lengths_A": [3.621, 12.104, 9.961], "face": "(010)", "cells_in_the_ending": 1, "outer_planes_before_relaxing": "Si, Al₂Si at 1.2 Å, Fe₃ at 2.4 Å, Si₂ at 2.7 Å", "on_the_relaxed_bare_face": "each element's outermost atom lies at a depth of 0.0 Å for Si, 1.2 Å for Al and 2.4 Å for Fe", "note": "The lattice lengths are the unstrained crystal's, and the bare levels the strained film's.", "bare_work_function_eV": 5.09}, "fit": "2 cells of Fe₃Al₂Si₄(010) on 11 of Pd(111), with [100] along [2-31], in 72.3 Å² and 138 atoms; the film is strained by +2.9% and −2.5% in the plane and +0.0% along its normal", "values": {"work_of_separation_J_per_m2": 4.44, "shortest_distance_across_A": 2.23, "contact_potential_eV": -0.25}, "standard_errors": {"work_of_separation_J_per_m2": 0.08, "contact_potential_eV": 0.58}, "definitions": {"work_of_separation_J_per_m2": "The energy to part the interface into two relaxed slabs, with the film still strained.", "shortest_distance_across_A": "The shortest distance between an atom of the substrate and one of the film.", "contact_potential_eV": "The film's work function less the substrate's, on the bare faces that join.", "standard_errors": "Rough allowances for tied endings, a field in a slab, charge in r²SCAN's bands or a semimetal's gap on the k-mesh. They aren't statistical, and leave out the method's own error."}, "search": ["the learned potential PET-MAD, with D3's dispersion, relaxed 30 placings of 3 pairs of endings, and has a work of separation of 4.71 J/m² for this one", "Fe₃Al₂Si₄ ends, before relaxing and in one cell of its face, in Si, Al₂Si at 1.2 Å, Fe₃ at 2.4 Å, Si₂ at 2.7 Å"], "other_endings": ["in the same DFT with Fe₃Al₂Si₄ ending in Al₂Si, Fe₃ at 1.2 Å, Si₂ at 1.6 Å, Si₂ at 2.5 Å, which ranks 0.06 J/m² behind: contact potential −1.41 eV and work of separation 4.29 J/m², with a bare work function of 3.92 eV for Fe₃Al₂Si₄ and Si–Pd nearest across (its joined cell's furthest atom, of Pd, moved 1.08 Å)", "in the same DFT with Fe₃Al₂Si₄ ending in Al₂, Fe₃ at 1.1 Å, Si₂ at 1.5 Å, Si₂ at 2.3 Å, which ranks 0.40 J/m² behind: contact potential −1.27 eV and work of separation 4.07 J/m², with a bare work function of 4.07 eV for Fe₃Al₂Si₄ and Al–Pd nearest across (its joined cell's furthest atom, of Pd, moved 1.37 Å; less sure, for a rearranged joined cell)", "another pair of endings ties with the first, in this ranking or in the potential's alone, so its values could have come first"], "bonding": "shortest distance across 2.23 Å (Si–Pd, the film's atom first); contacts within 1.17 times their covalent radii and 0.7 Å of both atoms' shortest: Si–Pd 18.0 per nm² at 2.23–2.89 Å, Al–Pd 16.6 per nm² at 2.36–2.91 Å, Fe–Pd 2.8 per nm² at 2.74–2.92 Å", "structure": {"cell_A": [[-1.378, 7.16, 0.0], [-9.645, -2.387, 0.0], [0.0, 0.0, 38.4]], "symbols": "Pd Pd Pd Pd Pd Pd Pd Pd Pd Pd Pd Pd Pd Pd Pd Pd Pd Pd Pd Pd Pd Pd Pd Pd Pd Pd Pd Pd Pd Pd Pd Pd Pd Pd Pd Pd Pd Pd Pd Pd Pd Pd Pd Pd Pd Pd Pd Pd Pd Pd Pd Pd Pd Pd Pd Pd Pd Pd Pd Pd Pd Pd Pd Pd Pd Pd Al Al Fe Fe Fe Si Si Si Si Si Si Fe Fe Fe Al Al Si Si Al Al Fe Fe Fe Si Si Si Si Si Si Fe Fe Fe Al Al Si Si Al Al Fe Fe Fe Si Si Si Si Si Si Fe Fe Fe Al Al Si Si Al Al Fe Fe Fe Si Si Si Si Si Si Fe Fe Fe Al Al Si Si", "substrate_atoms": 66, "positions_from_the_learned_potential_A": [[-6.89, 0.8, 7.15], [-8.27, 1.59, 9.4], [-9.65, 2.39, 11.63], [-6.91, 0.8, 13.84], [-8.31, 1.58, 16.14], [-8.27, 0.05, 18.53], [-8.26, 3.18, 7.15], [-9.64, 3.97, 9.4], [-0.0, -0.0, 11.63], [-8.29, 3.18, 13.87], [-9.7, 3.93, 16.18], [-9.62, 2.43, 18.7], [-4.13, 0.8, 7.15], [-5.51, 1.59, 9.4], [-6.89, 2.39, 11.63], [-4.12, 0.81, 13.83], [-5.53, 1.59, 16.01], [-5.48, -0.14, 18.29], [-5.51, 3.18, 7.15], [-6.89, 3.97, 9.4], [-8.27, 4.77, 11.63], [-5.52, 3.2, 13.83], [-6.89, 4.01, 16.05], [-6.87, 2.39, 18.28], [-6.89, 5.57, 7.15], [-6.89, -0.8, 9.4], [-8.27, -0.0, 11.63], [-6.9, 5.59, 13.84], [-6.92, -0.78, 16.07], [-8.38, 4.8, 18.3], [-1.38, 0.8, 7.15], [-2.75, 1.59, 9.4], [-4.13, 2.39, 11.63], [-1.35, 0.78, 13.88], [-2.7, 1.57, 16.1], [-2.66, 0.05, 18.66], [-2.75, 3.18, 7.15], [-4.13, 3.97, 9.4], [-5.51, 4.77, 11.63], [-2.73, 3.17, 13.84], [-4.07, 3.97, 16.01], [-4.09, 2.34, 18.2], [-4.13, 5.57, 7.15], [-4.13, -0.8, 9.4], [-5.51, 0.0, 11.63], [-4.12, 5.58, 13.84], [-4.09, -0.76, 16.04], [-5.3, 4.83, 18.23], [-8.26, -1.59, 7.15], [-9.64, -0.8, 9.4], [-1.38, 2.39, 11.63], [-8.29, -1.61, 13.9], [-9.63, -0.84, 16.25], [-9.61, -2.23, 19.21], [-9.64, 0.8, 7.15], [-1.38, 3.97, 9.4], [-2.76, 4.77, 11.63], [-9.64, 0.77, 13.89], [-1.35, 3.96, 16.15], [-1.42, 2.45, 18.47], [-1.38, 5.57, 7.15], [-2.75, 6.36, 9.4], [-2.76, 0.0, 11.63], [-1.38, 5.55, 13.88], [-2.75, 6.4, 16.17], [-2.63, 4.89, 18.37], [-1.92, -0.11, 31.25], [-8.97, -1.79, 31.25], [-1.65, 5.61, 30.22], [-6.69, -1.28, 30.21], [-4.19, -0.62, 30.21], [-9.01, 3.81, 29.91], [-3.94, 5.03, 29.91], [-5.79, 0.84, 29.43], [-0.62, 0.24, 28.88], [-7.71, -1.5, 28.22], [-3.18, -0.4, 28.21], [-10.09, 3.56, 27.83], [-2.86, 5.28, 27.83], [-5.44, -0.95, 27.82], [-5.13, 4.75, 26.75], [-7.82, 4.09, 26.75], [-0.61, 0.25, 26.56], [-5.44, -0.95, 25.51], [-2.34, 1.71, 25.34], [-9.23, -0.02, 25.34], [-0.62, 0.26, 24.26], [-6.97, 0.51, 24.28], [-4.59, 1.2, 24.21], [-7.96, -1.63, 23.9], [-2.88, -0.25, 23.8], [-5.42, -0.93, 23.21], [-1.67, 5.64, 22.87], [-8.68, 3.84, 22.12], [-4.2, 5.03, 22.23], [-9.09, -1.87, 21.89], [-1.81, -0.02, 21.76], [-5.83, 0.75, 21.86], [-4.06, -0.72, 20.52], [-7.09, -1.18, 20.48], [-9.98, -0.14, 20.46], [-5.37, 1.47, 19.87], [-2.61, 3.47, 31.25], [-9.66, 1.79, 31.25], [-0.96, 2.03, 30.22], [-7.38, 2.3, 30.21], [-4.88, 2.96, 30.21], [-8.33, 0.23, 29.91], [-3.25, 1.45, 29.91], [-6.48, 4.42, 29.43], [-1.31, 3.82, 28.88], [-8.4, 2.08, 28.22], [-3.86, 3.18, 28.21], [-9.4, -0.02, 27.83], [-2.17, 1.7, 27.83], [-6.13, 2.63, 27.82], [-4.44, 1.17, 26.75], [-7.13, 0.51, 26.75], [-1.3, 3.83, 26.56], [-6.12, 2.63, 25.51], [-3.04, 5.3, 25.32], [-9.93, 3.55, 25.35], [-1.29, 3.83, 24.27], [-7.64, 4.08, 24.25], [-5.26, 4.77, 24.25], [-8.64, 2.02, 23.89], [-3.59, 3.26, 23.85], [-6.11, 2.64, 23.05], [-1.01, 2.01, 22.83], [-8.05, 0.21, 22.32], [-3.58, 1.49, 22.03], [-9.75, 1.74, 21.89], [-2.44, 3.58, 21.89], [-6.48, 4.54, 21.88], [-3.91, 3.74, 20.09], [-7.87, 1.8, 20.44], [-1.61, 5.33, 20.44], [-6.77, 4.15, 19.78]], "relaxed_positions_A": [[-6.89, 0.8, 7.15], [-8.27, 1.59, 9.4], [-9.65, 2.39, 11.63], [-6.91, 0.79, 13.85], [-8.29, 1.56, 16.17], [-8.27, 0.1, 18.58], [-8.26, 3.18, 7.15], [-9.64, 3.97, 9.4], [0.0, 0.0, 11.63], [-8.28, 3.16, 13.89], [-9.7, 3.89, 16.21], [-9.62, 2.44, 19.01], [-4.13, 0.8, 7.15], [-5.51, 1.59, 9.4], [-6.89, 2.39, 11.63], [-4.11, 0.82, 13.83], [-5.53, 1.58, 16.01], [-5.48, -0.19, 18.29], [-5.51, 3.18, 7.15], [-6.89, 3.97, 9.4], [-8.27, 4.77, 11.63], [-5.51, 3.2, 13.83], [-6.89, 4.0, 16.05], [-6.87, 2.41, 18.31], [-6.89, 5.57, 7.15], [-6.89, -0.8, 9.4], [-8.27, 0.0, 11.63], [-6.89, 5.58, 13.84], [-6.92, -0.8, 16.07], [-8.43, 4.8, 18.3], [-1.38, 0.8, 7.15], [-2.75, 1.59, 9.4], [-4.13, 2.39, 11.63], [-1.34, 0.77, 13.88], [-2.69, 1.56, 16.1], [-2.67, 0.05, 18.67], [-2.75, 3.18, 7.15], [-4.13, 3.97, 9.4], [-5.51, 4.77, 11.63], [-2.71, 3.16, 13.84], [-4.05, 3.96, 15.99], [-4.09, 2.31, 18.19], [-4.13, 5.57, 7.15], [-4.13, -0.8, 9.4], [-5.51, 0.0, 11.63], [-4.1, 5.58, 13.83], [-4.08, -0.76, 16.03], [-5.26, 4.81, 18.18], [-8.26, -1.59, 7.15], [-9.64, -0.8, 9.4], [-1.38, 2.39, 11.63], [-8.28, -1.64, 13.91], [-9.62, -0.88, 16.31], [-9.62, -2.2, 19.21], [-9.64, 0.8, 7.15], [-1.38, 3.97, 9.4], [-2.76, 4.77, 11.63], [-9.62, 0.74, 13.91], [-1.33, 3.92, 16.16], [-1.43, 2.47, 18.52], [-1.38, 5.57, 7.15], [-2.75, 6.36, 9.4], [-2.76, 0.0, 11.63], [-1.37, 5.52, 13.89], [-2.74, 6.37, 16.15], [-2.6, 4.91, 18.35], [-1.94, -0.09, 31.29], [-8.99, -1.77, 31.29], [-1.67, 5.63, 30.25], [-6.71, -1.26, 30.25], [-4.21, -0.6, 30.25], [-9.03, 3.82, 29.95], [-3.96, 5.05, 29.95], [-5.81, 0.86, 29.46], [-0.64, 0.26, 28.92], [-7.73, -1.49, 28.25], [-3.19, -0.38, 28.25], [-10.11, 3.58, 27.86], [-2.87, 5.3, 27.86], [-5.46, -0.93, 27.85], [-5.15, 4.77, 26.79], [-7.84, 4.11, 26.79], [-0.63, 0.27, 26.6], [-5.45, -0.93, 25.54], [-2.34, 1.73, 25.36], [-9.25, 0.0, 25.36], [-0.64, 0.28, 24.24], [-7.01, 0.52, 24.29], [-4.61, 1.21, 24.23], [-7.98, -1.6, 23.91], [-2.92, -0.25, 23.83], [-5.45, -0.92, 23.23], [-1.68, 5.64, 22.92], [-8.68, 3.91, 22.17], [-4.2, 5.03, 22.24], [-9.08, -1.84, 21.87], [-1.83, -0.03, 21.81], [-5.85, 0.8, 21.88], [-4.02, -0.69, 20.57], [-7.06, -1.11, 20.49], [-9.86, -0.06, 20.44], [-5.35, 1.41, 19.87], [-2.63, 3.49, 31.29], [-9.67, 1.81, 31.29], [-0.98, 2.05, 30.25], [-7.4, 2.32, 30.25], [-4.9, 2.98, 30.25], [-8.34, 0.24, 29.95], [-3.27, 1.47, 29.95], [-6.49, 4.44, 29.46], [-1.33, 3.84, 28.92], [-8.41, 2.09, 28.25], [-3.88, 3.2, 28.25], [-9.42, -0.0, 27.86], [-2.19, 1.72, 27.86], [-6.15, 2.65, 27.85], [-4.46, 1.19, 26.79], [-7.15, 0.53, 26.79], [-1.32, 3.85, 26.6], [-6.14, 2.65, 25.54], [-3.04, 5.31, 25.35], [-9.96, 3.56, 25.37], [-1.3, 3.82, 24.26], [-7.67, 4.11, 24.27], [-5.26, 4.79, 24.25], [-8.66, 2.05, 23.9], [-3.61, 3.27, 23.87], [-6.13, 2.67, 23.12], [-1.02, 2.03, 22.79], [-8.09, 0.24, 22.32], [-3.6, 1.5, 22.08], [-9.75, 1.82, 21.86], [-2.48, 3.56, 21.9], [-6.48, 4.54, 21.88], [-3.91, 3.73, 20.06], [-7.7, 2.02, 20.63], [-1.83, 5.45, 20.52], [-6.76, 4.27, 19.74]], "largest_force_eV_per_A": 0.044}, "notes_on_the_results": {"warnings": ["The joined cell has rearranged, moving an atom of Al in Fe₃Al₂Si₄ by 1.3 Å, and another search could end elsewhere."]}, "run_times": ["structure search with the learned potential PET-MAD and D3 (138 atoms): 341 s on 16 vCPUs (AMD EPYC).", "r²SCAN+rVV10 relaxation of a slab in our DFT code, 7 runs (66 to 138 atoms): 40 to 313 s each on 16 vCPUs (AMD EPYC, Intel Xeon).", "r²SCAN+rVV10 single point of a slab in our DFT code, 7 runs (66 to 138 atoms): 72 to 558 s each on 16 vCPUs (AMD EPYC, Intel Xeon)."]}